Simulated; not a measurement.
{"formula": "Sr2NiRuO6", "space_group": "Fm-3m", "property": "optical response and colour of a metal", "method": {"name": "r²SCAN+U (U = 2.4 eV on Ni)", "program": "dft", "known_error": "In our tests on 21 metals, its reflectance near 633 nm missed the measured one by 4 percentage points in the median, but by 19 to 28 in copper, TiN and AuAl₂, and in an earlier test by 38 in VN."}, "notes": ["The spectrum is that of independent particles, without local fields or spin–orbit coupling. The free electrons' damping isn't calculated, but taken as 0.1 eV. The transitions between bands are smeared by 0.1 eV, and their lifetimes, which would smooth peaks and dips, are left out.", "A reflectance is a flat surface's at normal incidence, and the colour is that of its mirror reflection in daylight. They and ε are means over polarisations. The film is free-standing and has that mean ε, and the sunlight is AM1.5G. The sphere is far smaller than the wavelength, and a value for a range is a mean over photon energy.", "These are the figures of the magnetic order that is given, and can change much with that order. The plasma energy and colour can be far off if the moments are false.", "The lowest plasmon is taken as the first energy at which ε₁ rises through zero with an ε₂ under 2, or under 5 if that zero is sharp. The strongest peak of energy loss can lie far higher.", "The remaining notes are on the crystal's structure and ground state.", "r²SCAN+U can choose the wrong magnetic order, or give one to a crystal that really has none."], "caution": "The crystal's structure or ground state is in some doubt; see the notes after the results.", "values": {"unscreened_plasma_energy_of_free_electrons_eV": 1.77, "lowest_plasmon_eV": 0.71, "interband_onset_eV": null, "width_of_clear_window_above_plasmon_eV": 0.66, "reflectance_percent": {"450 nm": 41, "550 nm": 37, "633 nm": 30, "650 nm": 29}, "permittivity_at_633_nm": {"ε1": 11, "ε2": 3.4}, "interband_ε2": {"0.5 eV": 1.3, "0.75 eV": 0.72, "1 eV": 0.64, "1.25 eV": 0.81, "1.5 eV": 1.1, "2 eV": 4.1, "3 eV": 4.0, "5 eV": 3.9}, "colour_CIELAB": {"L*": 66, "a*": -5, "b*": -4, "C*": 7}, "sunlight_absorbed_by_an_opaque_piece_percent": 73, "daylight_through_a_10_nm_film_percent": 43, "absorption_of_a_small_sphere_in_water_um2_per_um3": {"400 to 700 nm": 19, "700 to 1350 nm": 1.6}, "mean_interband_ε2_from_800_to_2500_nm": 0.83}, "structure": {"cell": {"a": 7.836}, "sites": [["Sr", "8c", 0.25, 0.25, 0.25], ["Ni", "4a", 0, 0, 0], ["Ru", "4b", 0.5, 0.5, 0.5], ["O", "24e", 0.2568, 0, 0]], "relaxed_in": "r²SCAN+U (U = 2.4 eV on Ni)", "starting_structure": "a calculated one from the Materials Project"}, "ground_state": {"method": "r²SCAN+U", "program": "dft", "energy_above_hull_meV_per_atom": 12, "magnetic_order": "ferromagnetic"}, "notes_on_the_results": {"notes": ["With the transitions between bands, the lowest plasmon lies at 0.71 eV, where the mean ε₁ rises through zero and ε₂, with the free electrons' part, is 1.6.", "Up to 8 eV, the mean ε₂ of the transitions between bands has local peaks of 10 at 2.5 eV, 7.3 at 4.6 eV and 3.4 at 6.7 eV. It is already over 1 at 0.3 eV, the lowest energy that is looked at, so no onset is given. But it falls under 1 higher up. Counting only energies below 5 eV, it stays there longest from 0.56 eV, and that stretch ends at 1.37 eV. It stays under 1 from the plasmon up to 1.37 eV, which is a clear window of 0.66 eV.", "Between 0.5 and 5 eV, a small sphere of it in water absorbs with its most prominent peak at 3.00 eV, where its cross-section for each volume is 49 μm² per μm³ and ε is −0.32 + 4.1i. The sphere's plasmon needs ε₁ near −3.5 and a small ε₂.", "The remaining notes are on the crystal's structure and ground state.", "The Ru ions lie on a symmetry axis and, by a rough count from the net moment, may have their d level partly filled. Uniform strains that split it led to no clearly lower state, but no run started from a Jahn–Teller distortion that alternates from ion to ion. So r²SCAN+U could have missed a gap that needs such a distortion, or an order of the orbitals or charges.", "The crystal comes out as a metal with its U, which suits insulators: a U favours moments, and an order of charges or orbitals that would open a gap can be missed.", "The ground state leaves out spin–orbit coupling, which is strong on Ru, and can change or remove the moments, and with them the order and any gap."]}, "run_times": {"this_property": ["r²SCAN+U single point with independent-particle optics (10 atoms, 1,024 k-points, 108 bands, k·p interpolation between the k-points, spin-polarised): 69 s on 4 vCPUs (AMD EPYC)."]}}